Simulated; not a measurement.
{"material": "P6/mmm NdGa₂(0001) on P6₂22 NbGe₂(0001)", "family": "joints between two conductors", "design": {"substrate": "NbGe2", "film": "NdGa2", "fit": 1}, "method": "One abrupt interface between two stoichiometric slabs in vacuum, at 0 K, with the film strained to the substrate. Indices are on the axes of each space group's standard setting. Each crystal was relaxed beforehand in r²SCAN+rVV10 in VASP. The learned potential PET-MAD ranked its faces and endings, and with D3 chose the arrangement, and but for magnetic metals and some other magnets set the film's thinning and inner displacements and each slab's far face, which DFT holds as they are. r²SCAN+rVV10 in our DFT code (PAW, 480 eV, dipole correction) relaxed up to 6 Å on each side of the interface, and the same atoms of each slab alone, for up to three pairs of endings. The values are those of the pair with the highest work of separation less the cost of its two cuts, which is the potential's less what the bare slabs gain in DFT.", "check_against_measurements": {"summary": "The works were compared with published values for 30 pairs. The 6 pairs of solid elements, whose values rest on estimated surface energies, were 0.27 J/m² off (root mean square), but the 24 of a metal on a carbide, nitride or boride, mostly measured as liquid drops and then raised by 28% (the median by which the solid metals' calculated surface energies exceed their liquids' measured surface tensions), were 1.3 J/m² too high on average, and their differences hardly beat predicting none (1.15 against 1.26 J/m²). The work functions of 41 faces, nearly all of elements, were 0.31 eV off, and 0.11 eV too low on average. Works between other compounds, and the distance, are unchecked. About a fifth of the library was added after this comparison: most of its magnets, ordered alloys and semimetals, every crystal of over 24 atoms, and those with Pr, Nd or a noble gas.", "properties": {"work of separation": {"bar": "missed, with an error in a change of 1.18 J/m², against a bar of 0.45 and 1.44 for predicting no change", "least_change_taken_as_resolved": "1.45 J/m²"}, "contact potential": {"bar": "missed, with an error in a change of 0.41 eV, against a bar of 0.30 and 0.82 for predicting no change", "least_change_taken_as_resolved": "0.45 eV"}}}, "warnings": ["The 4f electrons of Nd are held in the core, as for a trivalent atom, by pslibrary's PAW files with an added f projector that was set by agreement with VASP.", "Nothing tests whether the two crystals would react, or whether this interface could be grown. Other faces, endings or oxygen contents can give very different values."], "substrate": {"formula": "NbGe2", "space_group": "P6_222", "lattice_lengths_A": [4.957, 4.957, 6.768], "face": "(0001)", "cells_in_the_ending": 1, "outer_planes_before_relaxing": "NbGe₂, NbGe₂ at 2.3 Å", "bare_work_function_eV": 4.44}, "film": {"formula": "NdGa2", "space_group": "P6/mmm", "lattice_lengths_A": [4.232, 4.232, 4.293], "face": "(0001)", "cells_in_the_ending": 1, "outer_planes_before_relaxing": "Nd, Ga₂ at 2.1 Å", "note": "The lattice lengths are the unstrained crystal's, and the bare levels the strained film's.", "bare_work_function_eV": 3.45}, "fit": "4 cells of NdGa₂(0001) on 3 of NbGe₂(0001), with [2-1-10] along [1-100], in 63.8 Å² and 90 atoms; the film is strained by +1.4% and +1.4% in the plane and −1.6% along its normal", "values": {"work_of_separation_J_per_m2": 2.61, "shortest_distance_across_A": 2.83, "contact_potential_eV": -0.99}, "standard_errors": {}, "definitions": {"work_of_separation_J_per_m2": "The energy to part the interface into two relaxed slabs, with the film still strained.", "shortest_distance_across_A": "The shortest distance between an atom of the substrate and one of the film.", "contact_potential_eV": "The film's work function less the substrate's, on the bare faces that join."}, "search": ["the learned potential PET-MAD, with D3's dispersion, relaxed 32 placings of 2 pairs of endings, and has a work of separation of 2.62 J/m² for this one", "NbGe₂ ends, before relaxing and in one cell of its face, in NbGe₂, NbGe₂ at 2.3 Å", "NdGa₂ ends, before relaxing and in one cell of its face, in Nd, Ga₂ at 2.1 Å", "the potential has no spin, and was given La in place of Nd"], "other_endings": ["in the same DFT with NdGa₂ ending in Ga₂, Nd at 2.1 Å, which ranks 0.43 J/m² behind: contact potential −0.20 eV and work of separation 2.22 J/m² (its joined cell's furthest atom, of Ga, moved 0.22 Å)"], "bonding": "shortest distance across 2.83 Å (Nd–Ge, the film's atom first); contacts within 1.17 times their covalent radii and 0.7 Å of both atoms' shortest: Nd–Ge 15.7 per nm² at 2.83–3.44 Å, Nd–Nb 6.3 per nm² at 3.15–3.45 Å", "structure": {"cell_A": [[0.0, 8.586, 0.0], [-7.435, -4.293, 0.0], [0.0, 0.0, 38.4]], "symbols": "Nb Ge Ge Nb Ge Ge Nb Ge Ge Nb Ge Ge Nb Ge Ge Nb Ge Ge Nb Ge Ge Nb Ge Ge Nb Ge Ge Nb Ge Ge Nb Ge Ge Nb Ge Ge Nb Ge Ge Nb Ge Ge Nb Ge Ge Nb Ge Ge Nb Ge Ge Nb Ge Ge Ga Ga Nd Ga Ga Nd Ga Ga Nd Ga Ga Nd Ga Ga Nd Ga Ga Nd Ga Ga Nd Ga Ga Nd Ga Ga Nd Ga Ga Nd Ga Ga Nd Ga Ga Nd", "substrate_atoms": 54, "positions_from_the_learned_potential_A": [[-4.96, 4.29, 7.13], [-2.5, 2.82, 6.9], [-4.95, 1.47, 6.91], [-3.72, 2.15, 9.28], [-6.25, 3.57, 9.23], [-1.2, 0.72, 9.24], [-1.24, 2.15, 11.5], [-3.69, 3.59, 11.5], [-3.74, 0.7, 11.5], [-4.96, 4.29, 13.74], [-2.45, 2.89, 13.77], [-4.99, 1.39, 13.76], [-3.72, 2.11, 15.96], [-6.22, 3.56, 15.95], [-1.24, 0.66, 16.08], [-1.24, 2.14, 18.2], [-3.74, 3.6, 18.11], [-3.78, 0.91, 18.51], [-7.43, 0.0, 7.13], [-4.98, -1.47, 6.9], [-7.43, -2.82, 6.91], [-6.2, -2.15, 9.28], [-1.29, 3.57, 9.23], [-3.68, 5.01, 9.24], [-3.72, 6.44, 11.5], [-6.17, -0.7, 11.5], [-6.22, 4.99, 11.5], [-0.01, 4.29, 13.75], [-4.93, -1.4, 13.76], [-0.03, 1.4, 13.77], [-6.19, -2.12, 15.96], [-1.23, 3.61, 16.07], [-3.69, 5.01, 15.94], [-3.71, 6.38, 18.12], [-6.13, -0.93, 18.53], [-6.16, 4.97, 18.11], [-2.48, 0.0, 7.13], [-0.02, 7.12, 6.9], [-2.47, 5.76, 6.91], [-1.24, 6.44, 9.28], [-3.77, -0.72, 9.23], [-6.15, 0.72, 9.24], [-6.2, 2.15, 11.5], [-1.21, 7.88, 11.5], [-1.26, 4.99, 11.5], [-2.47, -0.0, 13.75], [-0.01, 7.17, 13.75], [-2.47, 5.71, 13.75], [-1.24, 6.44, 16.03], [-3.74, -0.65, 16.07], [-6.18, 0.64, 16.07], [-6.21, 2.2, 18.12], [-1.21, 7.8, 18.48], [-1.27, 5.05, 18.45], [-1.88, 5.34, 31.5], [-0.65, 3.2, 31.5], [-3.12, 3.21, 29.62], [-1.89, 5.35, 27.42], [-0.65, 3.21, 27.42], [-3.12, 3.21, 25.26], [-1.89, 5.37, 23.01], [-0.65, 3.21, 23.14], [-3.11, 3.29, 20.9], [-1.88, 1.05, 31.5], [-0.65, 7.49, 31.5], [-3.12, -1.09, 29.62], [-1.89, 1.06, 27.42], [-0.65, 7.5, 27.42], [-3.11, -1.09, 25.27], [-1.89, 1.06, 22.96], [-0.65, 7.49, 23.19], [-3.12, -0.95, 20.9], [-5.6, 3.2, 31.5], [-4.36, 1.05, 31.5], [-6.84, 1.06, 29.62], [-5.6, 3.21, 27.42], [-4.36, 1.06, 27.42], [-6.84, 1.06, 25.28], [-5.61, 3.18, 22.96], [-4.37, 1.06, 23.21], [-6.86, 0.92, 20.91], [-5.6, -1.09, 31.5], [-4.36, 5.34, 31.5], [-6.84, -3.23, 29.62], [-5.6, -1.09, 27.42], [-4.36, 5.35, 27.42], [-6.84, -3.23, 25.26], [-5.6, -1.1, 23.03], [-4.37, 5.34, 23.14], [-6.84, -3.32, 20.9]], "relaxed_positions_A": [[-4.96, 4.29, 7.13], [-2.5, 2.82, 6.9], [-4.95, 1.47, 6.91], [-3.72, 2.15, 9.28], [-6.25, 3.57, 9.23], [-1.2, 0.72, 9.24], [-1.24, 2.15, 11.5], [-3.69, 3.59, 11.5], [-3.74, 0.7, 11.5], [-4.96, 4.29, 13.76], [-2.44, 2.89, 13.8], [-5.0, 1.4, 13.79], [-3.72, 2.11, 15.99], [-6.25, 3.61, 15.99], [-1.24, 0.66, 16.11], [-1.24, 2.14, 18.22], [-3.8, 3.56, 18.19], [-3.79, 0.86, 18.56], [-7.43, 0.0, 7.13], [-4.98, -1.47, 6.9], [-7.43, -2.82, 6.91], [-6.2, -2.15, 9.28], [-1.29, 3.57, 9.23], [-3.68, 5.01, 9.24], [-3.72, 6.44, 11.5], [-6.17, -0.7, 11.5], [-6.22, 4.99, 11.5], [-0.01, 4.29, 13.76], [-4.92, -1.4, 13.79], [-0.04, 1.4, 13.8], [-6.19, -2.11, 15.99], [-1.24, 3.63, 16.1], [-3.67, 4.97, 15.98], [-3.71, 6.38, 18.1], [-6.12, -0.87, 18.58], [-6.12, 5.02, 18.2], [-2.48, 0.0, 7.13], [-0.02, 7.12, 6.9], [-2.47, 5.76, 6.91], [-1.24, 6.44, 9.28], [-3.77, -0.72, 9.23], [-6.15, 0.72, 9.24], [-6.2, 2.15, 11.5], [-1.21, 7.88, 11.5], [-1.26, 4.99, 11.5], [-2.47, 0.0, 13.76], [-0.0, 7.16, 13.78], [-2.47, 5.72, 13.78], [-1.24, 6.44, 16.1], [-3.75, -0.63, 16.08], [-6.16, 0.63, 16.08], [-6.2, 2.2, 18.11], [-1.16, 7.79, 18.63], [-1.32, 5.07, 18.61], [-1.88, 5.35, 31.32], [-0.64, 3.21, 31.32], [-3.12, 3.22, 29.44], [-1.88, 5.36, 27.24], [-0.64, 3.22, 27.24], [-3.13, 3.22, 25.16], [-1.89, 5.37, 23.05], [-0.64, 3.21, 23.02], [-3.08, 3.28, 20.91], [-1.88, 1.06, 31.32], [-0.64, 7.5, 31.32], [-3.12, -1.08, 29.44], [-1.88, 1.07, 27.24], [-0.64, 7.51, 27.24], [-3.12, -1.08, 25.17], [-1.89, 1.07, 23.02], [-0.64, 7.5, 23.05], [-3.1, -0.95, 20.92], [-5.6, 3.21, 31.32], [-4.36, 1.06, 31.32], [-6.84, 1.07, 29.44], [-5.6, 3.22, 27.24], [-4.36, 1.07, 27.24], [-6.84, 1.08, 25.17], [-5.6, 3.21, 22.98], [-4.37, 1.08, 23.05], [-6.87, 0.95, 20.93], [-5.6, -1.09, 31.32], [-4.36, 5.35, 31.32], [-6.84, -3.22, 29.44], [-5.6, -1.08, 27.24], [-4.36, 5.36, 27.24], [-6.84, -3.22, 25.16], [-5.59, -1.08, 23.06], [-4.36, 5.37, 22.98], [-6.88, -3.29, 20.91]], "largest_force_eV_per_A": 0.02}, "run_times": ["structure search with the learned potential PET-MAD and D3 (90 atoms): 106 s on 16 vCPUs (AMD EPYC).", "r²SCAN+rVV10 relaxation of a slab in our DFT code, 2 runs (54 to 90 atoms): 151 to 190 s each on 16 vCPUs (AMD EPYC, Intel Xeon).", "r²SCAN+rVV10 single point of a slab in our DFT code, 2 runs (54 to 90 atoms): 137 to 211 s each on 16 vCPUs (Intel Xeon).", "r²SCAN+rVV10 relaxation of a slab in our DFT code, 3 runs (36 to 90 atoms): 192 to 514 s each on 16 vCPUs (AMD EPYC, Intel Xeon).", "r²SCAN+rVV10 single point of a slab in our DFT code, 3 runs (36 to 90 atoms): 105 to 725 s each on 16 vCPUs (AMD EPYC, Intel Xeon)."]}